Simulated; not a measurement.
{"formula": "C5H11MnNO6", "space_group": "Cc", "property": "electronic permittivity and Born charges", "method": {"name": "HSE06 perturbation theory, with the ions held, on the structure from r²SCAN+U+rVV10 (U = 1.7 eV on Mn), in its magnetic order", "program": "dft", "known_error": "In our tests of HSE06 on 15 magnetic insulators, beside four in which it gave no value or didn't finish, the electronic permittivity was typically 6% from the measured one, and no crystal's mean error was much over 10%, except in two compounds of Eu, whose values were 20 and 51% too high, but no tested crystal was molecular or hydrogen-bonded."}, "notes": ["The indices and the reflectance, at normal incidence, hold well below the gap and above the vibrations, and the polarisability is by Clausius and Mossotti's relation. A single permittivity is a mean over directions, and the single index and the reflectance follow from the mean electronic permittivity. The principal indices are listed lowest first, and the birefringence is their spread.", "Tensors have x along a and y in the plane of a and b, and a Born tensor is that of the atom at its site's listed position, with a row for each direction of the field. An element's sites are numbered in the structure's order.", "The structure's stability wasn't tested in HSE06.", "The remaining notes are on the crystal's structure and ground state.", "In our tests on oxides of divalent Mn or Ni, the gap in r²SCAN with a U was mostly too narrow, by up to 1.8 eV.", "r²SCAN+U+rVV10 can choose the wrong magnetic order, or give one to a crystal that really has none."], "caution": "The crystal's structure or ground state is in some doubt; see the notes after the results.", "structure": {"cell": {"a": 14.338, "b": 8.313, "c": 8.728, "beta": 121.8}, "sites": [["N", "4a", 0.0039, 0.1976, 0.0073], ["H", "4a", 0.0116, 0.3926, 0.8612], ["H", "4a", 0.0631, 0.2072, 0.8339], ["H", "4a", 0.0535, 0.336, 0.5186], ["H", "4a", 0.114, 0.3622, 0.199], ["H", "4a", 0.1129, 0.1676, 0.2863], ["H", "4a", 0.1766, 0.1968, 0.1595], ["H", "4a", 0.2701, 0.0425, 1.0295], ["H", "4a", 0.2964, 0.4369, 0.4468], ["H", "4a", 0.4179, 0.2626, 0.2275], ["H", "4a", 0.4418, 0.2531, 0.5212], ["H", "4a", 0.4914, 0.4265, 0.49], ["Mn", "4a", 0.3025, 0.2514, 0.7679], ["C", "4a", 0.0544, 0.2031, 0.5201], ["C", "4a", 0.1094, 0.2331, 0.1755], ["C", "4a", 0.2655, 0.4752, 0.005], ["C", "4a", 0.3298, 0.0281, 0.514], ["C", "4a", 0.4984, 0.2368, 0.3451], ["O", "4a", 0.1448, 0.1317, 0.6037], ["O", "4a", 0.2515, 0.3331, 0.948], ["O", "4a", 0.2467, 0.4752, 0.622], ["O", "4a", 0.3572, 0.1644, 0.5899], ["O", "4a", 0.3663, 0.03, 0.9237], ["O", "4a", 0.4629, 0.3682, 0.9358]], "relaxed_in": "r²SCAN+U+rVV10 (U = 1.7 eV on Mn)", "starting_structure": "a measured one from the Crystallography Open Database"}, "values": {"electronic_permittivity": 2.34, "refractive_index": 1.53, "principal_refractive_indices": [1.506, 1.532, 1.554], "birefringence": 0.048, "reflectance_below_the_gap": 0.044, "electronic_polarisability_Å3_per_formula_unit": 16.3, "electronic_permittivity_tensor": [[2.33, 0, -0.03], [0, 2.41, 0], [-0.03, 0, 2.28]], "born_charges_e": [{"site": "N", "mean": -0.65, "tensor": [[-0.68, 0.12, 0.04], [0.11, -0.84, -0.09], [0.05, -0.06, -0.42]]}, {"site": "H1", "mean": 0.06, "tensor": [[0.15, -0.05, 0.03], [-0.03, -0.04, -0.04], [0.04, 0.01, 0.06]]}, {"site": "H2", "mean": 0.07, "tensor": [[0.04, 0.11, 0], [0.08, 0.07, 0.05], [0.05, 0.03, 0.09]]}, {"site": "H3", "mean": 0.02, "tensor": [[0.14, 0, 0], [-0.01, -0.19, -0.02], [-0.03, 0, 0.09]]}, {"site": "H4", "mean": 0.05, "tensor": [[0.15, 0.03, -0.03], [0.07, -0.06, 0.01], [-0.03, -0.05, 0.08]]}, {"site": "H5", "mean": 0.05, "tensor": [[0.07, -0.07, -0.03], [-0.08, 0.06, 0.03], [0.01, 0.06, 0.02]]}, {"site": "H6", "mean": 0.08, "tensor": [[0.02, 0.06, 0.02], [0.05, 0.16, -0.05], [-0.03, -0.03, 0.06]]}, {"site": "H7", "mean": 0.04, "tensor": [[-0.07, 0.14, 0.02], [0.12, 0.09, 0], [0.04, 0.01, 0.1]]}, {"site": "H8", "mean": -0.01, "tensor": [[-0.04, 0.15, 0.1], [0.15, -0.05, -0.09], [0.12, -0.08, 0.07]]}, {"site": "H9", "mean": 0.08, "tensor": [[0.06, 0.04, 0.02], [0.02, 0.12, -0.05], [0, -0.02, 0.07]]}, {"site": "H10", "mean": 0.54, "tensor": [[0.98, 0.41, -0.16], [0.45, 0.47, -0.12], [-0.1, -0.05, 0.16]]}, {"site": "H11", "mean": 0.54, "tensor": [[0.22, 0.02, 0], [-0.04, 1.26, -0.18], [0, -0.1, 0.16]]}, {"site": "Mn", "mean": 2.52, "tensor": [[2.45, 0.39, -0.01], [-0.37, 2.45, 0.05], [0.01, -0.04, 2.66]]}, {"site": "C1", "mean": 1.57, "tensor": [[2.28, -0.01, 1.33], [0.18, 1.23, 0.12], [1.26, 0.01, 1.2]]}, {"site": "C2", "mean": 0.23, "tensor": [[0.17, 0.04, 0.18], [0.04, 0.16, 0.07], [0.23, 0.11, 0.36]]}, {"site": "C3", "mean": 1.63, "tensor": [[1.15, -0.44, -0.98], [-0.42, 2.32, 1.01], [-0.98, 0.94, 1.44]]}, {"site": "C4", "mean": 1.59, "tensor": [[1.35, -0.34, -0.65], [-0.5, 2.22, 1.2], [-0.7, 1.09, 1.21]]}, {"site": "C5", "mean": 0.22, "tensor": [[0.18, -0.06, -0.16], [-0.05, 0.17, 0.14], [-0.23, 0.16, 0.32]]}, {"site": "O1", "mean": -1.38, "tensor": [[-1.91, 0.43, -0.85], [-0.01, -0.98, -0.02], [-0.81, 0.27, -1.26]]}, {"site": "O2", "mean": -1.46, "tensor": [[-1.01, 0.47, 0.37], [0.2, -2.16, -0.54], [0.29, -0.83, -1.21]]}, {"site": "O3", "mean": -1.42, "tensor": [[-1.26, -0.26, 0.66], [-0.54, -1.42, 0.88], [0.73, 0.54, -1.58]]}, {"site": "O4", "mean": -1.51, "tensor": [[-1.25, 0.2, 0.48], [-0.12, -2.11, -0.66], [0.23, -0.85, -1.18]]}, {"site": "O5", "mean": -1.38, "tensor": [[-1.36, -0.27, 0.47], [-0.69, -1.51, 0.8], [0.68, 0.59, -1.26]]}, {"site": "O6", "mean": -1.49, "tensor": [[-1.83, 0.45, -0.86], [0.16, -1.43, -0.02], [-0.83, 0.25, -1.22]]}]}, "ground_state": {"method": "r²SCAN+U+rVV10", "program": "dft", "energy_above_hull_meV_per_atom": 120, "magnetic_order": "antiferromagnetic"}, "notes_on_the_results": {"notes": ["The remaining notes are on the crystal's structure and ground state.", "In rougher runs, whose k-points may differ, another magnetic order lies only 2.3 meV per Mn above the one that is given, and has a gap in r²SCAN+U+rVV10 that is about 0.4 eV narrower."]}, "run_times": {"this_property": ["HSE06 single point (48 atoms, 6 k-points, spin-polarised): 43 s on 16 vCPUs (AMD EPYC).", "HSE06 DFPT permittivity and Born charges with their ground state (48 atoms, 6 k-points, further k-points of its own for the field's response, spin-polarised): 9.5 min on 32 vCPUs (Intel Xeon).", "Together these used 5.3 vCPU-hours."]}}